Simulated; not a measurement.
{"formula": "C14H12N2O", "space_group": "P-1", "property": "refractive index and optical absorption", "method": {"name": "r²SCAN+rVV10 by independent particles, moved to HSE06's gap, without excitons, local fields, phonons or spin–orbit coupling", "program": "dft", "known_error": "In our tests on three crystals of molecules or rare-gas atoms the refractive index was 6 to 9% too high, partly because their relaxed cells are denser than the measured ones."}, "notes": ["Local fields, which are strong in a molecule or a molecular ion, would lower the index most along its bonds, and can halve the birefringence, though they hardly changed a carbonate's.", "The onsets rest on HSE06's gap, which is too narrow in such crystals, and leave out excitons, which lower a real edge and so take back much of that error, or reverse it. In our two tests, that gap lay 0.3 and 0.4 eV above the measured edge of absorption.", "The remaining notes are on the crystal's structure and ground state.", "In a crystal of molecules, the gap in r²SCAN+rVV10 was typically 35 to 45% narrower than by G₀W₀ in our tests."], "values": {"refractive_index_at_long_wavelengths": 1.85, "electronic_permittivity": 3.43, "refractive_index_at_589_nm": 1.93, "refractive_index_at_589_nm_by_polarisation": {"at 11° from a": 1.56, "at 28° from b": 2.0, "at 31° from c": 2.17}, "birefringence_at_long_wavelengths": 0.501, "birefringence_at_589_nm": 0.603, "abbe_number": 15, "onset_of_direct_absorption_at_1_per_μm_eV": 4.1, "onset_above_band_gap_eV": 0.38, "onset_of_direct_absorption_at_10_per_μm_eV": 4.14, "direct_absorption_at_589_nm_per_μm": 0, "efficiency_of_an_ideal_solar_cell_0.5_μm_thick_by_direct_absorption_percent": 0.2}, "structure": {"cell": {"a": 6.824, "b": 9.072, "c": 9.229, "alpha": 84.3, "beta": 78.04, "gamma": 69.56}, "sites": [["C", "2i", -0.0225, 0.3308, 0.141], ["C", "2i", 0.0105, 0.1701, 0.0906], ["C", "2i", 0.1111, 0.6277, 0.7033], ["C", "2i", 0.184, 0.4686, 0.6632], ["C", "2i", 0.1997, 0.2098, 0.1056], ["C", "2i", 0.1981, 0.7002, 0.4553], ["C", "2i", 0.2074, 0.8225, 0.3495], ["C", "2i", 0.2622, 0.4304, 0.5169], ["C", "2i", 0.2757, 0.2208, 0.6537], ["C", "2i", 0.2752, 0.5425, 0.4031], ["C", "2i", 0.2883, 0.7901, 0.2024], ["C", "2i", 0.3342, 0.0496, 0.6811], ["C", "2i", 0.3542, 0.5124, 0.2516], ["C", "2i", 0.3604, 0.6352, 0.1529], ["H", "2i", 0.0151, 0.8352, 0.0203], ["H", "2i", 0.0621, 0.5724, 0.9384], ["H", "2i", 0.0399, 0.908, 0.8258], ["H", "2i", 0.1477, 0.9426, 0.3873], ["H", "2i", 0.2474, -0.0016, 0.6254], ["H", "2i", 0.2736, 0.1602, 0.2007], ["H", "2i", 0.2998, 0.0261, 0.7999], ["H", "2i", 0.3013, 0.232, 0.0053], ["H", "2i", 0.2962, 0.8854, 0.1232], ["H", "2i", 0.4095, 0.3922, 0.2154], ["H", "2i", 0.4197, 0.6142, 0.0359], ["H", "2i", 0.5037, 0.9919, 0.6397], ["O", "2i", 0.3211, 0.2717, 0.5083], ["N", "2i", 0.1191, 0.7388, 0.6003], ["N", "2i", 0.1942, 0.332, 0.7482]], "relaxed_in": "r²SCAN+rVV10", "starting_structure": "a measured one from the Crystallography Open Database"}, "ground_state": {"method": "r²SCAN+rVV10", "program": "dft", "energy_above_hull_meV_per_atom": 208, "magnetic_order": "none"}, "notes_on_the_results": {"notes": ["Every transition is moved up by 0.66 eV, which makes the least direct gap 3.72 eV, as in HSE06. That is also its band gap.", "The transition across r²SCAN+rVV10's least direct gap, at Γ, is forbidden or nearly so: its Kane energy 2|p|²/m is under 0.01 eV. The first transition at that point whose mean Kane energy is 1 eV or more lies 0.51 eV higher.", "Direct absorption that is under 1 per μm, but can still matter in a thick piece, begins at the least direct gap of 3.72 eV.", "Some polarisation reaches 1 per μm at 3.83 eV, and at 4.17 eV all of them do, a spread of 0.34 eV. The first polarisation lies at 8° from c and the last at 7° from a, 64° apart. In between, the strongest absorption falls back to 0.84 per μm, at 4.08 eV.", "Up to 11 eV, the mean ε₂, smoothed by 0.1 eV, has peaks of 6.3 at 4.7 eV, 1.6 at 6.2 eV, 2.2 at 7.7 eV and 1.4 at 8.6 eV.", "The remaining notes are on the crystal's structure and ground state.", "Its volume ends 9% smaller than in the measured structure from which it began. The calculation leaves out thermal and zero-point expansion."]}, "run_times": {"this_property": ["HSE06 single point with band energies (58 atoms, 12 k-points, bands at 6 k-points): 50 s on 16 vCPUs (Intel Xeon).", "r²SCAN+rVV10 single point with independent-particle optics (58 atoms, 36 k-points, 217 bands, k·p interpolation between the k-points): 58 s on 16 vCPUs (Intel Xeon).", "r²SCAN+rVV10 single point with independent-particle optics (58 atoms, 36 k-points, 1 k-point for the optics, 79 empty bands): 56 s on 16 vCPUs (Intel Xeon).", "Together these used 44 vCPU-minutes."]}}